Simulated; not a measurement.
{"formula": "Sc6Ga2Al", "space_group": "P-62m", "property": "relaxed structure and formation energy", "method": {"name": "r²SCAN", "program": "dft", "known_error": "On alloys and other crystals with few anions or none in our tests, it missed measured formation enthalpies by 0.05 eV per atom and volumes by 1.5% on average. Its competing phases and elements may have used any of our builds. Put on one zero, their energies agreed within 0.13 meV per atom in nine of ten, but about one magnetic run in fifty ended in another state."}, "notes": ["A learned potential took the relaxation's first steps, and DFT finished it. No distortion of lower symmetry was looked for, except any that an order of spins or orbitals brings, so the crystal may be unstable against one.", "The hull is built from a list of measured and predicted phases of these elements, in the same method. Most of those were relaxed by a learned potential and then loosely by DFT, which in a few left the potential's cell as it was.", "In our tests the cohesive energies of 22 transition metals missed by 0.4 eV per atom on average, and a compound carries its elements' errors in proportion.", "The states at the Fermi level are averaged over about 0.1 eV.", "A label such as Sc1 counts that element's sites, in the structure's order.", "The formation energy is relative to hcp Sc (ferromagnetic in r²SCAN, unlike the real metal; the moments lower that metal by about 40 meV per Sc atom), α-Ga and fcc Al.", "r²SCAN can give a metal moments that are too large, or that the real one lacks, and can choose the wrong order."], "structure": {"cell": {"a": 7.923, "c": 3.521}, "sites": [["Sc", "3f", 0.2828, 0, 0], ["Sc", "3g", 0.6127, 0, 0.5], ["Ga", "2c", "1/3", "2/3", 0], ["Al", "1b", 0, 0, 0.5]], "relaxed_in": "r²SCAN", "before_relaxation": {"source": "a calculated one from the Alexandria database", "space_group": "P-62m", "cell": {"a": 7.997, "c": 3.467}, "sites": [["Sc", "3f", 0.2867, 0, 0], ["Sc", "3g", 0.617, 0, 0.5], ["Ga", "2c", "1/3", "2/3", 0], ["Al", "1b", 0, 0, 0.5]]}}, "values": {"formation_energy_eV_per_atom": -0.442, "energy_above_hull_meV_per_atom": 46, "cohesive_energy_eV_per_atom": 4.16, "band_gap_eV": 0.0, "states_at_fermi_level_per_eV_per_atom": 0.51, "unenhanced_sommerfeld_coefficient_mJ_per_K2_per_mol_of_atoms": 1.21, "density_g_per_cm3": 3.78, "volume_Å3_per_atom": 21.27, "magnetic_order": "ferromagnetic", "kind_of_order_is_decided_in_this_method": true, "net_moment_μB_per_formula_unit": 3.26, "dimensions_of_bonding": 3, "is_polar": false, "nearest_neighbours_Å": {"Sc–Al": 2.85, "Sc–Ga": 2.86}, "neighbours": {"Sc1": "2 Al at 2.85 Å, 2 Ga at 2.86 Å and 8 Sc (2 at 3.15, 4 at 3.27 and 2 at 3.52 Å)", "Sc2": "4 Ga at 3.02 Å, 1 Al at 3.07 Å and 8 Sc (2 at 3.15, 4 at 3.27 and 2 at 3.52 Å)", "Ga": "9 Sc (3 at 2.86 and 6 at 3.02 Å)", "Al": "9 Sc (6 at 2.85 and 3 at 3.07 Å)"}, "shortest_distances_of_other_pairs_Å": {"Ga–Ga": 3.52, "Al–Al": 3.52}, "lowest_mixture_of_other_formulas": [{"formula": "Sc3Ga2", "space_group": "I4/mcm", "share_of_atoms": 0.556, "formation_energy_eV_per_atom": -0.643, "structure_is_from": "the Materials Project"}, {"formula": "Sc3Al", "space_group": "P6_3/mmc", "share_of_atoms": 0.444, "formation_energy_eV_per_atom": -0.295, "structure_is_from": "the Materials Project"}], "energy_above_that_mixture_meV_per_atom": 46}, "notes_on_the_results": {"notes": ["Another structure of this formula, one from Alexandria in space group Immm, lies 23 meV per atom below the crystal. That structure has a formation energy of −0.465 eV per atom and 21.6 Å³ per atom, and is listed with 18 atoms in its primitive cell. On its own mesh of k-points, that structure's gap is zero in r²SCAN."]}, "run_times": {"relaxation_and_ground_state": ["The learned potential PET-MAD, first guess at the structure, which DFT may not use (9 atoms): 14 s on 4 vCPUs (AMD EPYC).", "r²SCAN single point, 7 runs (9 atoms): from 15 s (250 k-points, light settings) to 85 s (672 k-points, spin-polarised) on 4 vCPUs (Intel Xeon), summing to 4.8 min.", "r²SCAN single point, 4 runs (spin-polarised): from 16 s (18 atoms, 5×5×5 k-mesh, light settings) to 1.9 min (18 atoms, 180 k-points, light settings) on 16 vCPUs (Intel Xeon), summing to 4.0 min.", "r²SCAN relaxation, 4 runs (spin-polarised): from 30 s (9 atoms, 275 k-points, 5 steps) to 6.0 min (18 atoms, 336 k-points, 3 steps) on 16 vCPUs (Intel Xeon), summing to 9.2 min.", "r²SCAN single point (9 atoms, 250 k-points, spin-polarised, light settings): 3.8 min on 4 vCPUs (Intel Xeon).", "r²SCAN single point with band energies (9 atoms, 672 k-points, bands at 140 k-points, spin-polarised): 56 s on 16 vCPUs (Intel Xeon).", "Together these used 4.3 vCPU-hours."]}}